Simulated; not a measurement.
{"formula": "RbTlGeOS2", "space_group": "C2/m", "property": "spin–orbit splittings at the band edges", "method": {"name": "r²SCAN with spin–orbit coupling", "program": "dft", "known_error": "In our tests on 11 semiconductors with no atom heavier than tellurium, r²SCAN's split-off energies were typically 5% under the measured ones (in Carrier and Wei, arXiv:cond-mat/0403409), while its gaps are usually too narrow, and its spin splittings have had only one test against measurement (Sakano et al., arXiv:1205.3005)."}, "notes": ["The bands, and so the gap, were made self-consistent with spin–orbit coupling, with no atom moved.", "The crystal has an inversion, which with time reversal keeps every level twofold, so no band's spins are split.", "Coordinates of k are in the reciprocal axes of the conventional cell.", "The remaining notes are on the crystal's structure and ground state.", "The gap in r²SCAN+rVV10 is typically 20 to 30% too narrow, by our tests.", "With spin–orbit coupling a gap in r²SCAN+rVV10 is usually too narrow, so it needn't be nearer the real one than the gap without."], "values": {"r²SCAN_gap_without_the_coupling_eV": 2.79, "r²SCAN_gap_with_the_coupling_eV": 2.65, "valence_top_at": "zone-boundary point k = (0.5, 0.5, 0)", "conduction_bottom_at": "near k = (0, 0.54, 0)", "valence_spin_splitting_meV": 0, "valence_spin_splitting_coefficient_α_eV_Å": 0, "conduction_spin_splitting_meV": 0, "conduction_spin_splitting_coefficient_α_eV_Å": 0}, "structure": {"cell": {"a": 12.781, "b": 6.507, "c": 9.568, "beta": 129.32}, "sites": [["Rb", "4i", 0.2334, 0, 0.1327], ["Tl", "4i", 0.0949, 0, 0.3744], ["Ge", "4i", 0.3977, 0, 0.8245], ["O", "4g", 0, 0.3042, 0], ["S", "4i", 0.1956, 0, 0.7417], ["S", "4i", 0.4152, 0, 0.6154]], "relaxed_in": "r²SCAN+rVV10", "starting_structure": "a calculated one from the Open Quantum Materials Database"}, "ground_state": {"method": "r²SCAN+rVV10", "program": "dft", "energy_above_hull_meV_per_atom": 26, "magnetic_order": "none"}, "notes_on_the_results": {"notes": ["Without the coupling, neither edge is a threefold level that lies clear of the other bands, so no split-off energy is given.", "The remaining notes are on the crystal's structure and ground state.", "The crystal's relaxation began in space group P-1 with 12 atoms in the primitive cell, and ended within 0.03 Å of the higher symmetry of space group C2/m."]}, "run_times": {"this_property": ["r²SCAN single point (12 atoms, 40 k-points): 12 s on 4 vCPUs (Intel Xeon).", "r²SCAN single point (12 atoms, 140 k-points): 20 s on 16 vCPUs (Intel Xeon).", "r²SCAN single point with band energies, 2 runs (12 atoms, 40 k-points): 18 s (bands at 156 k-points) and 19 s (bands at 96 k-points) on 16 vCPUs (Intel Xeon).", "r²SCAN single point with band energies (12 atoms, 40 k-points, bands at 30 k-points): 17 s on 4 vCPUs (Intel Xeon).", "r²SCAN+SOC single point with band energies (12 atoms, 40 k-points, with a search for the band edges over many further k-points): 17 s on 16 vCPUs (Intel Xeon).", "Together these used 22 vCPU-minutes."]}}